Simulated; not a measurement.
{"formula": "C10H12ClNO3", "space_group": "P2_1", "property": "band gap under pressure", "method": {"name": "r²SCAN+rVV10, from cells of slightly less and more volume with the shape and atoms relaxed, at 0 K", "program": "dft", "known_error": "In our tests of r²SCAN on nine mostly stiff crystals without moments, the gap's dE/d ln V was on average 1.0 eV from the measured one and its dE/dP 7 meV per GPa, though a soft crystal's error per GPa can be many times that."}, "notes": ["Its molecules, chains or layers are only weakly bound to one another, so the modulus, and any slope per GPa, is rough.", "The remaining notes are on the crystal's structure and ground state.", "In a crystal of molecules, the gap in r²SCAN+rVV10 was typically 35 to 45% narrower than by G₀W₀ in our tests."], "caution": "Some of these results are doubtful; see the notes after them.", "values": {"gap_slope_with_pressure_meV_per_GPa": -65.5, "gap_slope_with_log_volume_eV": 0.91, "least_direct_gap_slope_with_log_volume_eV": 0.89, "hydrostatic_bulk_modulus_GPa": 14.0}, "structure": {"cell": {"a": 7.098, "b": 7.343, "c": 9.437, "beta": 95.55}, "sites": [["C", "2a", 0.0717, 0, 0.3965], ["C", "2a", 0.1083, 0.6723, 0.8102], ["C", "2a", 0.1177, 0.5506, 0.6784], ["C", "2a", 0.1183, 0.0437, 0.5386], ["C", "2a", 0.1427, 0.5388, 0.9351], ["C", "2a", 0.2072, 0.9081, 0.3255], ["C", "2a", 0.2814, 0.4063, 0.8763], ["C", "2a", 0.2883, 0.2207, 0.945], ["C", "2a", 0.3825, 0.8688, 0.396], ["C", "2a", 0.4134, 0.9228, 0.5375], ["H", "2a", 0.025, 0.2466, 0.1904], ["H", "2a", 0.0125, 0.4635, 0.9499], ["H", "2a", 0.0188, 0.1134, 0.6001], ["H", "2a", 0.1451, 0.1634, 0.9337], ["H", "2a", 0.1763, 0.8636, 0.2161], ["H", "2a", 0.2037, 0.6137, 0.6012], ["H", "2a", 0.2235, 0.7717, 0.8183], ["H", "2a", 0.3429, 0.6199, 0.0806], ["H", "2a", 0.3361, 0.235, 0.0582], ["H", "2a", 0.3637, 0.0708, 0.786], ["H", "2a", 0.4244, 0.4665, 0.8843], ["H", "2a", 0.493, 0.8009, 0.3449], ["O", "2a", 0.2036, 0.6203, 0.0663], ["O", "2a", 0.2104, 0.3847, 0.7305], ["O", "2a", 0.416, 0.101, 0.8845], ["N", "2a", 0.2873, 0.0058, 0.6084], ["Cl", "2a", 0.3687, 0.3785, 0.3678]], "relaxed_in": "r²SCAN+rVV10", "starting_structure": "a measured one from the Crystallography Open Database"}, "ground_state": {"method": "r²SCAN+rVV10", "program": "dft", "energy_above_hull_meV_per_atom": 264, "band_gap_eV": 3.65, "magnetic_order": "none"}, "notes_on_the_results": {"notes": ["With 2% less and more volume (steps of 0.02 in ln V), and the shape and atoms relaxed, the pressure changes by +0.30 and −0.26 GPa, which is a bulk modulus of 14.0 GPa. Each 1% of volume changes a by 0.24%, b by 0.59% and c by 0.18%, and the angles too.", "The r²SCAN+rVV10 gap changes by −19 meV when squeezed and by +18 meV when stretched, so dE/d ln V is 0.91 eV and dE/dP is −65.5 meV per GPa.", "The least direct gap changes by −19 meV when squeezed and by +17 meV when stretched, so its dE/d ln V is 0.89 eV and its dE/dP is −63.7 meV per GPa.", "A slope of under 1 eV in the volume is within the method's error, so even its sign is unsure."]}, "run_times": {"this_property": ["r²SCAN+rVV10 relaxation in a fixed cell, 9 runs (54 atoms, 90 k-points): from 38 s (1 step) to 4.0 min (9 steps) on 16 vCPUs (Intel Xeon), summing to 17 min.", "r²SCAN+rVV10 single point with band energies, 3 runs (54 atoms, 24 k-points, bands at 44 k-points): 25 to 26 s each on 16 vCPUs (Intel Xeon), summing to 76 s.", "Together these used 4.8 vCPU-hours."]}}